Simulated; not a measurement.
{"formula": "Ba2TmNbO6", "space_group": "Fm-3m", "property": "point defect", "of": {"defect": "Zr on Tm's site"}, "method": {"name": "r²SCAN supercell at one k-point, searched from several starting structures in PBEsol, corrected for its size, and set against HSE06's band edges", "program": "VASP 6.6.1, with our DFT code for the band edges and the permittivity, and pydefect 0.10.1 for the correction"}, "notes": ["Charges from +1 to −1 were calculated, in a supercell of 60 atoms whose images lie 10.3 Å apart. There, at one mean-value k-point, away from Γ, VASP relaxed nine defect structures with PBEsol, and then, with r²SCAN, the best at each charge that the defect held. A relaxation stops, often at its first step in the second functional, once it is predicted to gain under 4 meV more in the first or 8 meV in the second, and that gain is counted. One that runs out of steps may have up to 50 meV left. The size correction (after Kumagai and Oba) uses a static permittivity of 45.", "Aligned by the mean electrostatic potential, HSE06's valence-band top lies 0.72 eV below r²SCAN's, and its conduction-band bottom 0.32 eV above r²SCAN's, whose gap is 3.46 eV with the supercell's settings. The 4f electrons of Tm are held in the core, so any band edge, level or trapping that they would bring is left out. Unless it is said below, a deep level stays put while those edges move, so its depth changes by that edge's shift.", "Only the nearest neighbours are listed, so longer bonds may be left out. In such a compound of Nb, HSE06's gap may be too wide as well as too narrow, and the levels' depths err with it. The edges' error also passes into the formation energies of charged states, and of those with a shallow or localised carrier.", "The remaining notes are on the crystal's structure and ground state.", "Tm is calculated as trivalent, with its 4f electrons held in the core, so their moment and levels are left out. Its PAW file is pslibrary's, regenerated with an added f projector that was set by agreement with VASP.", "Tm's empty 4f level may really lie below the conduction band, and narrow the gap.", "The gap in r²SCAN is usually too narrow, unless a real 4f level lies inside it."], "caution": "Some of these results are doubtful; see the notes after them.", "values": {"host_band_gap_eV": 4.5, "stable_charges": [1], "further_charges_may_be_stable": true, "transition_levels": [], "formation_energy_with_fermi_level_at_valence_band_top_eV": {"+1": -4.04}, "formation_energy_with_fermi_level_in_mid_gap_eV": -1.79, "growth_for_these_energies": {"favours_the_defect": "most", "chemical_potentials_from_elements_at_0_K_eV": {"Zr": -3.19, "Tm": -4.07}, "in_equilibrium_with": ["solid BaNbO₃ from the Materials Project", "solid BaZrO₃ from the Materials Project"]}}, "structure": {"cell": {"a": 8.396}, "sites": [["Ba", "8c", 0.25, 0.25, 0.25], ["Tm", "4a", 0, 0, 0], ["Nb", "4b", 0.5, 0.5, 0.5], ["O", "24e", 0.2622, 0, 0]], "relaxed_in": "r²SCAN", "starting_structure": "a calculated one from the Materials Project"}, "ground_state": {"method": "r²SCAN", "program": "our DFT code", "energy_above_hull_meV_per_atom": 0, "magnetic_order_without_4f_moments": "none"}, "notes_on_the_results": {"notes": ["It isn't known whether the defect can turn negative.", "At a charge of +1, it has 6 O at 2.11 Å, where Tm had 6 O at 2.20 Å. At a charge of 0 the defect has the localised electron. 70% of its orbital is on one Nb. The Nb's 6 bonds to O, of 1.99 to 2.10 Å, lengthen by between 0.01 and 0.07 Å.", "The following capture's numbers are only for information, and aren't settled, since the energy of one of its two charges isn't. At a charge of 0 the defect can capture a hole from the valence-band top, which frees 4.20 eV. The atoms then move, by 1.6 amu^½ Å in mass-weighted distance, and give 0.73 eV to phonons, so the emission peaks at 3.47 eV. Of that relaxation, 0.34 eV is the correction for the cell's size, mostly for the ions' polarisation beyond it. The motion and its forces are only those within the cell. By the forces that set off that motion, the phonons' mean energy is 84 meV, and so the Huang–Rhys factor is 8.7. That makes the band 0.58 eV wide at half its height in the cold, and 0.60 eV at 300 K. The two states' parabolas cross 4.1 eV up, which is the classical barrier to capture without light. Any error in HSE06's gap passes into these energies.", "Where Zr has a partly filled d or f shell, its levels are less sure, since r²SCAN misplaces such a shell. At a charge of −1 the extra electrons spread widely from each of the search's usual starting structures that settled in PBEsol, whose conduction band lies too low. So three distorted starting structures were relaxed again at a k-point where that band lies 0.10 eV higher. None gave a settled structure with those electrons localised in the gap. A DX centre isn't ruled out.", "An electron traps itself beside it by 0.29 eV, and in the perfect crystal by 0.18 eV, so the defect hardly binds it, and the energy and levels at a charge of 0 aren't counted.", "These numbers aren't settled, and are only for information. With the Fermi level at the valence-band top, the formation energy came out at 0.16 eV at a charge of 0. A localised carrier's energy is from an orbital of the distorted cell without it, and moves with its band edge from r²SCAN to HSE06. Counted from the valence-band top, the runs put the level (+1/0) at 4.20 eV.", "O₂ is taken as no richer than at 1000 K and 1 bar, and all else is at 0 K. With the Fermi level less than 4.04 eV above the valence-band top its energy is below zero, so it would form until it had pushed the Fermi level back.", "Another form of this crystal is 1 meV per atom lower, so this one may be unstable to a distortion that this supercell can't hold."], "on_the_method": {"known_error": "Twenty donors' levels were 0.15 eV from measured ones on average, but the seven deeper than 0.1 eV were 0.4 off and the worst 1.4; formation energies were 0.5 eV off for Schottky and Frenkel pairs, nearly all in halides, and a like calculation of neutral oxygen vacancies was 0.8 eV off."}}, "run_times": {"this_property": ["Our DFT code, r²SCAN single point (10 atoms, 4×4×4 k-mesh): 6 s on 4 vCPUs (AMD EPYC).", "Our DFT code, HSE06 single point (10 atoms, 4×4×4 k-mesh): 11 s on 16 vCPUs (AMD EPYC).", "Our DFT code, r²SCAN single point with band energies (10 atoms, 5×5×5 k-mesh, bands at 4 k-points): 5 s on 4 vCPUs (AMD EPYC).", "Our DFT code, r²SCAN DFPT Γ-point phonons, permittivity and Born charges with their ground state (10 atoms, 4×4×4 k-mesh, 4×4×4 k-mesh for the field's response in a reduced basis, 8×8×8 k-mesh for the sum of the electric susceptibility): 3.4 min on 4 vCPUs (AMD EPYC).", "pydefect, finite-size charge corrections, 11 runs: 2 to 3 s each on 4 vCPUs (AMD EPYC), summing to 29 s.", "Its runs, timed or not, include those on the perfect crystal, and any on an element, but not those behind its hull of competing phases."]}}